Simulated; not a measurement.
{"formula": "SrLa2TiN4", "space_group": "Cmcm", "property": "spin–orbit splittings at the band edges", "method": {"name": "r²SCAN with spin–orbit coupling", "program": "dft", "known_error": "In our tests on 11 semiconductors with no atom heavier than tellurium, r²SCAN's split-off energies were typically 5% under the measured ones (in Carrier and Wei, arXiv:cond-mat/0403409), while its gaps are usually too narrow, and its spin splittings have had only one test against measurement (Sakano et al., arXiv:1205.3005)."}, "notes": ["The bands, and so the gap, were made self-consistent with spin–orbit coupling, with no atom moved.", "The crystal has an inversion, which with time reversal keeps every level twofold, so no band's spins are split.", "Coordinates of k are in the reciprocal axes of the conventional cell.", "The remaining notes are on the crystal's structure and ground state.", "The gap in r²SCAN is typically 20 to 30% too narrow, by our tests."], "structure": {"cell": {"a": 3.636, "b": 12.44, "c": 12.525}, "sites": [["Sr", "4c", 0, 0.1075, 0.25], ["La", "8f", 0, 0.3706, 0.0387], ["Ti", "4c", 0, 0.8288, 0.25], ["N", "4a", 0, 0, 0], ["N", "4c", 0, 0.4049, 0.25], ["N", "8f", 0, 0.2612, 0.6305]], "relaxed_in": "r²SCAN", "starting_structure": "a calculated one from the Alexandria database"}, "values": {"r²SCAN_gap_without_the_coupling_eV": 1.39, "r²SCAN_gap_with_the_coupling_eV": 1.31, "valence_top_at": "zone-boundary point k = (0.5, 0.5, 0)", "conduction_bottom_at": "zone-boundary point k = (0, 1, 0)", "valence_spin_splitting_meV": 0, "valence_spin_splitting_coefficient_α_eV_Å": 0, "conduction_spin_splitting_meV": 0, "conduction_spin_splitting_coefficient_α_eV_Å": 0}, "ground_state": {"method": "r²SCAN", "program": "dft", "energy_above_hull_meV_per_atom": 99, "magnetic_order": "none"}, "notes_on_the_results": {"notes": ["Without the coupling, neither edge is a threefold level that lies clear of the other bands, so no split-off energy is given."]}, "run_times": {"this_property": ["r²SCAN+SOC single point with band energies (16 atoms, 40 k-points, with a search for the band edges over many further k-points): 26 s on 16 vCPUs (AMD EPYC)."]}}